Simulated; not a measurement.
{"formula": "Hf3Zn4Ga2", "space_group": "C2/m", "property": "electric field gradients and quadrupole couplings", "method": {"name": "r²SCAN", "program": "dft", "known_error": "In our tests on 74 crystals, 83 quadrupole couplings of various elements lay typically 10% from the measured ones, and within 25% four times in five, though small ones can be far off."}, "notes": ["The gradients are for atoms at rest. Vzz is the tensor's principal value of largest size. A coupling is the size of eQVzz/h, for the isotope's tabulated quadrupole moment Q (Stone, IAEA, INDC(NDS)-0833, 2021). A site's number counts its element's sites in the structure's order.", "Spin–orbit coupling is left out, which can move the gradients at and beside Hf. In our tests it moved some heavy elements' by next to nothing, and Bi's in Bi₂Se₃ by over half."], "structure": {"cell": {"a": 9.718, "b": 4.256, "c": 8.019, "beta": 116.15}, "sites": [["Hf", "2a", 0, 0, 0], ["Hf", "4i", 0.3318, 0, 0.3346], ["Zn", "4i", 0.0497, 0, 0.3854], ["Zn", "4i", 0.2743, 0, 0.944], ["Ga", "4i", 0.3902, 0, 0.7243]], "relaxed_in": "r²SCAN", "starting_structure": "a calculated one from the Alexandria database"}, "values": {"sites": {"Hf1": {"Vzz_1e21_V_per_m2": -27.6, "asymmetry": 0.09, "isotope": "177Hf", "quadrupole_coupling_size_MHz": 2246, "highest_NQR_line_MHz": 481}, "Hf2": {"Vzz_1e21_V_per_m2": -28.0, "asymmetry": 0.04, "isotope": "177Hf", "quadrupole_coupling_size_MHz": 2279, "highest_NQR_line_MHz": 488}, "Zn1": {"Vzz_1e21_V_per_m2": 3.25, "asymmetry": 0.58, "isotope": "67Zn", "quadrupole_coupling_size_MHz": 9.59, "highest_NQR_line_MHz": 2.72}, "Zn2": {"Vzz_1e21_V_per_m2": 4.13, "asymmetry": 0.5, "isotope": "67Zn", "quadrupole_coupling_size_MHz": 12.2, "highest_NQR_line_MHz": 3.5}, "Ga": {"Vzz_1e21_V_per_m2": 4.46, "asymmetry": 0.02, "Vzz_axis": "at 87° to its shortest bond (to Zn)", "isotope": "69Ga", "quadrupole_coupling_size_MHz": 18.4, "highest_NQR_line_MHz": 9.22}}}, "ground_state": {"method": "r²SCAN", "program": "dft", "energy_above_hull_meV_per_atom": 1, "magnetic_order": "none"}, "notes_on_the_results": {"notes": ["By Löwdin's projections, Ga's p orbital along the axis of Vzz holds 1.01 electrons, and the two across it 1.05 each on average. These counts move charge from anions to cations, so they compare only between sites with like neighbours, and to about 0.03 electron. In our tests an imbalance of under 0.2 electron followed the gradient poorly.", "At Hf1, Hf2, Zn1 and Zn2, a coarser mesh of k-points may change the gradient by up to a quarter, or by 0.04 × 10²¹ V/m² where it is small."]}, "run_times": {"this_property": ["r²SCAN single point with electric field gradients, 2 runs (9 atoms): 28 s (1,536 k-points) and 48 s (3,000 k-points) on 16 vCPUs (AMD EPYC).", "r²SCAN single point (9 atoms, 576 k-points): 18 s on 16 vCPUs (AMD EPYC).", "Together these used 25 vCPU-minutes."]}}